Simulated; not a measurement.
{"formula": "C12H8MnN10", "space_group": "P-1", "property": "magnetocrystalline anisotropy and orbital moments", "method": {"name": "r²SCAN with spin–orbit coupling, in the projected form, by second variation", "program": "dft", "known_error": "On insulators with first-row d³ or high-spin d⁵ ions in our tests, it missed the measured anisotropy by up to 0.35 meV per magnetic atom. On eight of those in the DFT code, second variation missed by up to 0.13 meV, which was half of that crystal's measured value, and gave the wrong sign for one with a tiny anisotropy. r²SCAN has no unique form for spins that can tilt. On 60 random magnets with small cells, in the DFT code but with older PAW data and coarser k-meshes, the spin–orbit part in its multicollinear form, which we trust less, differed from the projected form's by a median of 21%, and had the other sign for 6. In the projected form, second variation came within 10% of self-consistent runs for 56 of the 58 of those that had both."}, "notes": ["The anisotropy is for 0 K, and includes the dipolar energy.", "The remaining notes are on the crystal's structure and ground state.", "Without a U, the gap in r²SCAN+rVV10 of a compound with moments on an open d shell can be several times too narrow.", "r²SCAN+rVV10 can choose the wrong magnetic order, or give one to a crystal that really has none."], "caution": "The crystal's structure or ground state is in some doubt; see the notes after the results.", "values": {"anisotropy_constant_MJ_per_m3": 0.0085, "anisotropy_energy_meV_per_magnetic_atom": 0.019, "easy_axis": "[0.60 −0.28 1]", "hard_axis": "[−0.39 1 0.34]", "direction_is_clear_of_the_known_error": false}, "structure": {"cell": {"a": 6.256, "b": 7.236, "c": 8.351, "alpha": 86.47, "beta": 68.04, "gamma": 88.79}, "sites": [["Mn", "1a", 0, 0, 0], ["C", "2i", 0.0839, 0.7362, 0.5376], ["C", "2i", 0.1158, 0.2818, 0.4974], ["C", "2i", 0.2373, 0.8937, 0.2628], ["C", "2i", 0.2685, 0.826, 0.4123], ["C", "2i", 0.3015, 0.3707, 0.9254], ["C", "2i", 0.3462, 0.6806, 0.85], ["N", "2i", 0.0406, 0.8742, 0.2389], ["N", "2i", 0.1377, 0.2152, 0.642], ["N", "2i", 0.2169, 0.2329, 1.0017], ["N", "2i", 0.3022, 0.8391, 0.8501], ["N", "2i", 0.415, 0.5115, 0.8333], ["H", "2i", 0.0892, 0.6818, 0.6597], ["H", "2i", 0.2656, 0.3543, 0.4057], ["H", "2i", 0.3725, 0.9685, 0.1591], ["H", "2i", 0.4329, 0.8446, 0.4252]], "relaxed_in": "r²SCAN+rVV10", "starting_structure": "a measured one from the Crystallography Open Database"}, "ground_state": {"method": "r²SCAN+rVV10", "program": "dft", "energy_above_hull_meV_per_atom": 323, "magnetic_order": "antiferromagnetic"}, "notes_on_the_results": {"notes": ["In the calculated order, spins are parallel out to 6.26 Å, and opposed in all of the Mn–Mn pairs at 7.24 Å and in none at 8.35 Å. The real crystal's pattern can be another.", "Spin–orbit coupling is added to the collinear state by second variation. In r²SCAN the spin moments within atomic spheres are Mn ±4.18 μB. Without spin–orbit coupling, and on a rough k-mesh, the gap is about 1.5 eV.", "The easiest direction comes out as [0.60 −0.28 1]. Spins along [1 0.33 −0.49] cost 0.0186 meV per magnetic atom more, and along [−0.39 1 0.34], the hardest, 0.0531. The barrier between the first two is K = 0.0085 MJ/m³. K is less than semilocal functionals usually miss by in an insulator, so which direction is easier isn't settled.", "In meV per magnetic atom, the energy along [1 0.33 −0.49] less that along [0.60 −0.28 1] is made of +0.0161 from spin–orbit coupling in second variation and +0.0025 from the dipolar fields between the atoms (without a sample's shape). Half the change in each element's spin–orbit energy is Mn +0.0111, C −0.0002, N +0.0055, H +0.0000. That splits what two elements cause together equally between them, and would add up to the first part if second order were exact.", "Orbital moments projected on orthogonalised (Löwdin) atomic orbitals are all under 0.002 μB.", "The dipolar part is summed over the spin density of the run without spin–orbit coupling. It leaves out each atom's field on itself, taking an atom to be all the points that lie nearest to it. With touching spheres as the atoms, it would be +0.0030 meV per magnetic atom, in place of +0.0025.", "In its projected form, r²SCAN sees the spin density only along the direction that is being tested, so a tilt of the spins away from that direction has no exchange field.", "The finest k-mesh has 144 points, with a smearing of 0.05 eV. The directions are compared by their free energies at that smearing. The PAW data and the cutoff, of 561 eV, are the defaults of the DFT code.", "The remaining notes are on the crystal's structure and ground state.", "The crystal's relaxation moved far from the starting structure.", "Its volume ends 10% smaller and its cell's c ends 8% shorter than in the measured structure from which it began. The calculation leaves out thermal and zero-point expansion."]}, "run_times": {"this_property": ["r²SCAN single point (62 atoms, 18 k-points, spin-polarised): 32 s on 8 vCPUs (Intel Xeon).", "NumPy and SciPy, dipolar sum over the spin density: 59 s on 8 vCPUs (Intel Xeon).", "r²SCAN single point with force-theorem magnetic anisotropy, continued from the converged state, 2 runs (62 atoms, 18 k-points, spin-polarised): 2.7 min and 9.9 min (144-point k-mesh for the non-self-consistent bands) on 8 vCPUs (Intel Xeon).", "Together these used 1.9 vCPU-hours."]}}